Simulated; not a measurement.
{"film": "Al3Ti", "face": "Al₃Ti(110)", "precursor": "TiCl4", "co_reactants": ["Al(C2H5)3"], "about": "A calculated cycle of thermal atomic layer deposition (ALD), in growth on one face of the film itself, so it says nothing of nucleation on another material. Its values are calculated, and use a measurement only where they say so. The precursor and the process may never have been tried, and volatility wasn't calculated. * marks an adsorbed species, (g) a gas and (s) a solid. Formulas show which atoms are joined, and no multiple bonds.", "caveat": "In rev-vdW-DF2's tests of this slab with Cl, CO and an adatom, a finer k-mesh than the energies' moved an energy of adsorption by up to 0.03 eV (1.9%), a wider cell (where the site was the same) by 0.007 eV (0.5%), and more held layers by 0.07 eV (4.5%), where the percentages are of those energies' mean size.", "series": ["Thermal ALD on Al₃Ti(110) with Al(C2H5)3, in which the metal's precursor changes", "Thermal ALD on Al₃Ti(110) from TiCl4, in which the co-reactant changes", "Thermal ALD from TiCl4 and Al(C2H5)3, in which the film or its face changes"], "conditions": "TiCl4 at 10 Pa for 2 s, then Al(C2H5)3 at 100 Pa for 10 s, each followed by 5 s in vacuum. Single Al(C2H5)3 units are in equilibrium with larger molecules, which are taken to land as such units with no barrier.", "method": {"slab": "The slab was cut from the crystal at rev-vdW-DF2's lattice (a = 3.833, c = 8.610 Å), and is 8.1 Å thick, with its lowest 57% of atoms held and Al outermost. In rev-vdW-DF2 it had the lowest surface energy of 23 endings of 9 low-index faces that aren't polar, each in its smallest cell, at chemical potentials midway between those of the film's equilibria with its two neighbouring solids.", "dft": "Plane-wave PAW DFT in our DFT code. Each adsorbed fragment and each step was calculated alone on a slab about 11 to 14 Å wide. Learned potentials proposed poses and paths, and rev-vdW-DF2 gave the structures and the adsorbates' harmonic vibrations. r²SCAN+rVV10, optB88-vdW and RPBE are single points on those. optB88-vdW is close kin to rev-vdW-DF2, so their agreement shows little. RPBE has no dispersion, and can leave a molecule unbound on those structures, which acts as a false barrier to its landing, so its kinetics means little for bulky precursors.", "network": "The steps were listed by rule: the loss of each ligand, the scissions of small fragments, chosen transfers of H and of ligands, and the ways to volatile products. A step outside that list may be faster. A metal complex or silane that any of our cycles doses is taken only in the pose in which it lands, even where a step makes it on the face. Some have a form that is lower by 0.2 to about 2 eV, so such a step can be far too slow. No step here joins C* to C2*, which can matter. The co-reactant by itself runs on all this cycle's steps, which depend on the precursor's ligands, so its own deposit, and whether growth counts as self-limited, can differ greatly between cycles on one face.", "rates": "Harmonic transition-state theory, on the adsorbates' own modes less a saddle's lowest, with those under 50 cm⁻¹ raised to that, and ideal gases with their full entropy. There's no tunnelling, and equivalent paths count once. Diffusion and a molecule's landing in its adsorbed state are assumed to have no barrier. An atom joins or leaves a solid, with no barrier, as a bare adatom. On a flat face a lone one usually lies well above the solid, so the last ligand may leave more easily at a real step or island. A metal atom can also do so with one of the face's O, as at a kink, and in a further run with one halogen. Either can give etching, which may or may not be real. Where DFT's layers of a compound film's own elements, or of Al or Zn, gather into islands, atoms also pass straight between those and the solids, which can speed etching as well as growth, though a step's values are a lone adatom's. Other atoms first have to leave theirs.", "simulation": "Our own mean-field rate equations, with 15 sites a nm² and nothing fitted to measurements, ran from the clean face for up to 100 cycles. Residues can go on building up for thousands, so even a growth that isn't marked as still changing may later fall, or stop. By-products never return, one with a metal, Si or B but no C or H leaves no faster than its vapour pressure in that functional allows (where it isn't also a reactant, and the calculated solids and 100 Pa of O2 can make it up; RPBE's is often many powers of ten above the others', and can give false etching), and the face keeps its structure. In a cycle, residues stay on top and block the face, and a solid that their chemical potentials favour is only noted. The precursor was also run by itself, on the steps that all its cycles on this face share, and once more with its metal's carbides, nitrides, oxides and phosphides free to grow and one atomic layer of the film within reach. Any carbon of its own can also become graphite, with no barrier, in a third such run, and in no other. In those three its own O, and its N except on a nitride, are crowded as its other fragments are. No other solid has a surface of its own, so the model can miss the growth of an oxide that ends a real window. The cycles ended sooner only where they repeated exactly, or were very slow to integrate. Any others are marked as still changing if their deposit varied by over 5% plus 0.005 atoms a nm² in the last 30, unless they swing. A swing's mean can depend on the time steps. The metal and each calculated compound of the film's two elements can grow, with no barrier to nucleation or to mixing, though a bare metal atom reaches a compound only through its pure solid, and one atomic layer of the earlier film can react in each cycle, or in the whole of a reactant's run by itself. Many windows rest on that depth. Bare foreign adatoms that are under 1e-20 a site name no solid, unless the face also holds islands of them, or bare carbon chains.", "crowding": "A fragment's binding weakens as in DFT's layers of it, or of one with the same two or more atoms other than H, and steeply beyond the densest, which a small cell can make too sharp for a large ligand. Any other, and NH3, is raised by the layer's spreading pressure times its van der Waals footprint, and if it's volatile by at most its binding. Any attraction in DFT's layers is left out, unless single atoms gather into islands. A gas with a calculated vapour pressure counts as volatile above 1e-4 Pa, a sharp switch that can itself start or stop the growth. Only this cycle's own layers lend their curves, so another cycle on this face may crowd the same fragment differently. A molecule that may lie on top of the layer takes almost no room, so one that evaporates slowly can pile up past a layer. A metal complex's saddle is raised as its reactants are, and any other by the mean of its two sides. There are no hydrogen bonds between unlike species, so NH3 and H2O are hindered too much. In 5678 of our rev-vdW-DF2 calculations of a fragment or a saddle in a layer of another, made after this rule was chosen, the mean rise was 0.52 eV, and 0.80 eV by this rule, whose mean error was 0.50 eV (77% of the rises' mean size). 40% of those layers were of O, CO, Cl or F, and 75% on pure metals. A full layer can jam, since a step's products need their whole size in it, which can give a false lack of growth. Growth can be very sensitive to those sizes: making one residue 7% smaller cut one cycle's a hundredfold, and giving fragments that differ only in H their own sizes, in place of one, moved some onsets by over 200 K, in several functionals alike. The model also assumes that H crowds only H, that bare metal atoms crowd only each other, that a co-reactant's own O, N, halogen, Si, B, Al or Zn species crowd only each other (but for O beside a halide or oxide precursor), and that all the rest crowd each other. In DFT's layers those groups do crowd each other. The assumption stands in for a real layer's defects and for reactions on top of it, so the groups' amounts can add up to more than a real face holds. One further run has a single group."}, "checks_against_measurements": ["This model missed our pass mark against published processes (70% of each outcome right, and temperatures within 50 K, better than guessing their median and 75% in order). So did an earlier version, whose cases guided its changes. It ran at its own doses, on flat faces, and is fitted to no case, but wasn't built blind to any. Growth counted, self-limited or not, at any temperature that the paper tried, unless one foreign solid stayed favoured. The figures are rev-vdW-DF2's. Its new cases are too few for a pass. Of 6 processes that grew the metal, it grew it in 3, but all of those are just old cases with one more dose. In 6 that grew an oxide or a nitride, it grew no metal, but nothing else either. For 7 precursors, its temperatures of decomposition were a mean 219 K from the published ones (42% of the absolute temperature; +162 K with its sign), or 120 K (23%; +40 K) if their carbon can become graphite, against 85 K for guessing their median. Many of the published ones are only upper bounds, and one is disputed. On the old cases, which are no test of the changes, it grew the metal in 19 of the 24 that did (RPBE in 4, and rev-vdW-DF2 in 2 if every adsorbate crowds every other), and wrongly in 3 of the 11 that didn't. It was off by 78 K (16%; +58 K) in 18 lowest reported temperatures of growth, against 47 K for guessing, and by 267 K (50%; +255 K) in 8 of decomposition, or 126 K (24%; +37 K) with graphite, against 86 K. Temperatures outside 50 to 650 °C count as those ends, and without graphite 9 of the 15 precursors didn't decompose below 650 °C. Most of the processes that grew the metal burn the ligands of Ru, Rh or Ir, and none confirms the model's growth from a chloride, or of a silicide or an aluminide.", "Against the tabulated enthalpies of 26 whole reactions of 12 precursors (halides, carbonyls and RuO₄), for each molecule of precursor, the mean absolute error was 1.57 eV (47% of the mean size) in rev-vdW-DF2, 1.59 (47%) in r²SCAN+rVV10, 1.94 (57%) in optB88-vdW and 1.76 (52%) in RPBE. Every one was too far uphill in every method, so the methods' spread doesn't show this error. VASP repeated three of them in all but RPBE, and was a further 0.05 to 0.36 eV uphill (2% to 13% of the error). In rev-vdW-DF2, 93 differences between them of over 0.3 eV (5.1 on average) were 15% off, and 95% had the right sign. So rev-vdW-DF2 missed our pass mark (0.5 eV and 15%). For 3 that burn two precursors' ligands, the mean absolute error was 5.53 eV (8.9% of the mean size) in rev-vdW-DF2, 4.46 (7.1%) in r²SCAN+rVV10, 5.67 (9.1%) in optB88-vdW and 4.88 (7.8%) in RPBE. So rev-vdW-DF2 missed our pass mark (the same).", "Against 15 barriers of small molecules on Ru, Rh, Ir and NiAl, derived from measurements (three are those of functionals that match molecular beams, one of them RPBE), the mean absolute error was 0.41 eV (46% of the mean size) in rev-vdW-DF2, 0.50 (55%) in r²SCAN+rVV10, 0.35 (39%) in optB88-vdW and 0.16 (18%) in RPBE. On average rev-vdW-DF2 put the 7 from the gas 0.56 eV (77%) too low, the 5 splittings on the surface 0.29 eV (31%) too low and the 3 recombinations 0.28 eV (22%) too high. In rev-vdW-DF2, 29 differences between them of over 0.2 eV (0.87 on average) were 58% off, and 86% had the right sign. So rev-vdW-DF2 missed our pass mark (0.2 eV and 25%, with differences under 50% off and 85% right in sign). RPBE met it. Trends between faces are barely tested. No measured case had a halogen, a precursor or a large ligand, or was on Mo or a silicide.", "Against 9 binding energies of H, O and small molecules on Ru, Rh and Ir, derived from measurements, the mean absolute error was 0.33 eV (29% of the mean size) in rev-vdW-DF2, 0.49 (43%) in r²SCAN+rVV10, 0.33 (29%) in optB88-vdW and 0.29 (25%) in RPBE. In rev-vdW-DF2, all of them were too strong. RPBE's error is mostly that of NH₃ and two alkanes, which it binds too weakly or not at all. In rev-vdW-DF2, 7 differences between them of over 0.2 eV (0.61 on average) were 25% off, and 100% had the right sign. So rev-vdW-DF2 missed our pass mark (0.2 eV and 25%, with differences under 50% off and 85% right in sign). Trends between faces are barely tested. No measured case had a halogen, a precursor or a large ligand, or was on Mo or a compound."], "this_network": {"fragments": 39, "steps": {"with a saddle": 53, "with no saddle on their lowest proposed path": 3, "with an estimated top": 4, "dropped, since a fragment of theirs falls apart by itself": 1}, "layers": 11}, "how_steps_are_given": "Each functional's list is the reaction energy and the barrier (electronic, in eV), and log10 of the rate constant per second at 200, 300 and 400 °C. All are for the bare face, and count from reactants that lie apart, so crowding changes them. A rate is the constant times each reactant's coverage, and a landing's is for one site at its dose's pressure. The bonds and the prefactor are rev-vdW-DF2's, and the prefactor goes with the electronic barrier at 300 °C. The lists of fastest steps rank only scissions, chosen transfers and desorption, and not additions or most other reverse steps, which may be faster.", "cycle": {"simulation": "rev-vdW-DF2's at 75 °C", "outcome": "self-limited growth, off the film's composition, with solid TiC favoured", "its last cycle's balance for each Ti atom, to two figures, without traces but with side reactions, which an endless supply of gas can make huge": "4.1 Al(C2H5)3(g) + TiCl4(g) → 0.097 Ti3Al(s) + 0.71 Ti(s) + 4 Al(C2H5)2Cl(g) + 4.3 C2H4(g) + 2.1 H2(g)", "route": "One closed route along that cycle's net flows, for one unit of Ti. Others run beside it, so its net reaction needn't be the balance.", "net": {"reaction": "4 Al(C2H5)3(g) + TiCl4(g) → Ti(s) + 4 Al(C2H5)2Cl(g) + 4 C2H4(g) + 2 H2(g)", "electronic energy, and free energy at 200, 300 and 400 °C with each gas at 1 bar, in eV": {"rev-vdW-DF2": [3.51, -0.19, -0.85, -1.5], "r²SCAN+rVV10": [4.04, 0.34, -0.32, -0.98], "optB88-vdW": [3.53, -0.17, -0.83, -1.48], "RPBE": [3.09, -0.61, -1.27, -1.93]}, "agreement": "The functionals agree on the sign at 300 °C, where they differ by up to 0.95 eV, or 116% of its mean size.", "by_other_methods": {"about": "Enthalpy at 298 K, partly from measurement. The gases and the solid's free atoms are in each method, in Gaussians, with rev-vdW-DF2's vibrations. The atoms condense by their elements' measured enthalpies of sublimation (CRC Handbook, 2000), and a compound forms from its elements in rev-vdW-DF2. It has no spin–orbit coupling, whose lowering of a heavy atom would put deposition further downhill. No rate or simulation uses it. Against the tabulated enthalpies of 12 reductions of gaseous halides and oxides by H₂, the mean absolute error was 0.46 eV (20% of the mean size) in ωB97M-V, 0.55 (23%) in ωB97M(2) and 0.35 (15%) in CCSD(T). So ωB97M-V missed our pass mark (0.5 eV and 15%). On the 26 reactions by which the slabs' methods were checked, the mean absolute error was 0.72 eV (21% of the mean size) in ωB97M-V, 0.85 (25%) in ωB97M(2) and 0.32 (9.4%) in CCSD(T). On the 3 that burn ligands, the mean absolute error was 1.68 eV (2.7% of the mean size) in ωB97M-V, 1.68 (2.7%) in ωB97M(2) and 0.32 (2.1%) in CCSD(T) (on the 1 that gave a value). No scored case had Rh or Ir.", "enthalpy_at_25_°C_eV": {"CCSD(T)": 2.34, "ωB97M-V": 2.03, "ωB97M(2)": 2.5}}}, "doses": [{"dose": "TiCl4", "sum": "TiCl4(g) + Al(C2H5)2* + TiCl* → Al(C2H5)2Cl(g) + 2 TiCl2*", "steps": [{"step": "TiCl4(g) → TiCl4*", "rev-vdW-DF2": [-2.34, 0.0, 3.8, 3.7, 3.7], "r²SCAN+rVV10": [-2.47, 0.0, 3.8, 3.7, 3.7], "optB88-vdW": [-2.37, 0.0, 3.8, 3.7, 3.7], "RPBE": [-1.07, 0.0, 3.8, 3.7, 3.7]}, {"step": "Al(C2H5)2* + TiCl4* → Al(C2H5)2Cl* + TiCl3*", "rev-vdW-DF2": [0.39, 0.52, 7.3, 8.2, 8.9], "r²SCAN+rVV10": [0.31, 0.53, 7.1, 8.1, 8.8], "optB88-vdW": [0.37, 0.5, 7.4, 8.3, 9.0], "RPBE": [0.32, 0.64, 6.0, 7.2, 8.0], "bonds_at_the_saddle": "Ti–Cl 3.50 Å, Al–Cl 2.58 Å", "log10_prefactor": 12.8}, {"step": "Al(C2H5)2Cl* → Al(C2H5)2Cl(g)", "rev-vdW-DF2": [1.27, 1.27, 4.4, 6.6, 8.1], "r²SCAN+rVV10": [1.33, 1.33, 3.8, 6.1, 7.7], "optB88-vdW": [1.29, 1.29, 4.2, 6.4, 8.0], "RPBE": [0.24, 0.24, 13.0, 13.1, 13.1], "log10_prefactor": 17.8}, {"step": "TiCl3* → TiCl2* + Cl*", "rev-vdW-DF2": [0.28, 0.37, 9.0, 9.6, 10.1], "r²SCAN+rVV10": [0.3, 0.37, 8.9, 9.6, 10.1], "optB88-vdW": [0.28, 0.36, 9.1, 9.7, 10.2], "RPBE": [0.18, 0.3, 9.6, 10.2, 10.6], "bonds_at_the_saddle": "Ti–Cl 3.31 Å", "log10_prefactor": 12.9}, {"step": "TiCl* + Cl* → TiCl2*", "rev-vdW-DF2": [-0.64, 0.2, 10.5, 10.9, 11.2], "r²SCAN+rVV10": [-0.57, 0.22, 10.3, 10.7, 11.0], "optB88-vdW": [-0.64, 0.2, 10.6, 10.9, 11.2], "RPBE": [-0.4, 0.26, 9.9, 10.4, 10.7], "bonds_at_the_saddle": "Ti–Cl 3.15 Å", "log10_prefactor": 12.7}]}, {"dose": "Al(C2H5)3", "sum": "4 Al(C2H5)3(g) + 2 TiCl2* → Ti(s) + 3 Al(C2H5)2Cl(g) + Al(C2H5)2* + TiCl* + 4 C2H4(g) + 2 H2(g)", "steps": [{"step": "Al(C2H5)3(g) → Al(C2H5)* + 2 C2H5*", "times": "4", "note": "No minimum was found for Al(C2H5)3*, whose pieces stand for it.", "rev-vdW-DF2": [-1.29, 0.0, 4.9, 4.8, 4.8], "r²SCAN+rVV10": [-1.32, 0.0, 4.9, 4.8, 4.8], "optB88-vdW": [-1.29, 0.0, 4.9, 4.8, 4.8], "RPBE": [-0.41, 0.0, 4.8, 4.3, 3.9]}, {"step": "Al(C2H5)* + C2H5* → Al(C2H5)2*", "times": "4", "note": "Its lowest proposed path had no saddle. Any further barrier is the height of a pose on that path over the lowest one.", "rev-vdW-DF2": [-0.03, 0.0, 12.0, 11.9, 11.9], "r²SCAN+rVV10": [-0.05, 0.0, 12.5, 12.4, 12.3], "optB88-vdW": [-0.05, 0.0, 11.8, 11.8, 11.8], "RPBE": [0.09, 0.18, 9.7, 10.0, 10.3], "log10_prefactor": 11.9}, {"step": "TiCl2* → TiCl* + Cl*", "times": "2", "rev-vdW-DF2": [0.64, 0.84, 4.1, 5.6, 6.7], "r²SCAN+rVV10": [0.57, 0.79, 4.5, 6.0, 7.0], "optB88-vdW": [0.64, 0.84, 4.1, 5.6, 6.7], "RPBE": [0.4, 0.66, 5.9, 7.2, 8.0], "bonds_at_the_saddle": "Ti–Cl 3.15 Å", "log10_prefactor": 13.0}, {"step": "TiCl* → Ti* + Cl*", "rev-vdW-DF2": [0.92, 0.99, 1.9, 3.7, 5.0], "r²SCAN+rVV10": [1.03, 1.12, 0.5, 2.6, 4.0], "optB88-vdW": [0.92, 0.97, 2.1, 3.9, 5.2], "RPBE": [1.07, 1.11, 0.6, 2.7, 4.1], "bonds_at_the_saddle": "Ti–Cl 3.93 Å", "log10_prefactor": 12.4}, {"step": "Al(C2H5)2* + Cl* → Al(C2H5)2Cl*", "times": "3", "note": "Its top isn't a converged saddle, but is held where a learned potential's was.", "rev-vdW-DF2": [-0.02, 0.0, 12.2, 12.2, 12.1], "r²SCAN+rVV10": [0.0, 0.0, 12.4, 12.4, 12.3], "optB88-vdW": [-0.03, 0.01, 11.9, 11.9, 12.0], "RPBE": [0.08, 0.17, 10.2, 10.5, 10.7], "log10_prefactor": 12.2}, {"step": "Al(C2H5)2Cl* → Al(C2H5)2Cl(g)", "times": "3", "values": "as above"}, {"step": "Ti* → Ti(s)", "reaction_energy_eV": {"rev-vdW-DF2": -0.8, "r²SCAN+rVV10": -0.58, "optB88-vdW": -0.79, "RPBE": -0.67}}, {"step": "Ti(C2H4)Cl3* → TiCl3* + C2H4*", "times": "4", "rev-vdW-DF2": [0.52, 0.59, 7.1, 8.3, 9.0], "r²SCAN+rVV10": [0.49, 0.7, 6.0, 7.3, 8.2], "optB88-vdW": [0.5, 0.57, 7.4, 8.5, 9.2], "RPBE": [0.43, 0.52, 7.9, 8.9, 9.6], "bonds_at_the_saddle": "Ti–C 3.80 Å", "log10_prefactor": 13.5}, {"step": "TiCl3* + C2H5* → Ti(C2H5)Cl3*", "times": "4", "rev-vdW-DF2": [-0.36, 0.31, 9.3, 9.8, 10.2], "r²SCAN+rVV10": [-0.31, 0.29, 9.6, 10.1, 10.4], "optB88-vdW": [-0.32, 0.35, 8.9, 9.5, 9.9], "RPBE": [-0.04, 0.51, 7.2, 8.2, 8.8], "bonds_at_the_saddle": "Ti–C 3.73 Å", "log10_prefactor": 12.6}, {"step": "Ti(C2H5)Cl3* → Ti(C2H4)Cl3* + H*", "times": "4", "note": "In DFT further bonds parted beyond its top.", "rev-vdW-DF2": [0.37, 0.91, 4.5, 6.0, 7.1], "r²SCAN+rVV10": [0.38, 0.9, 4.6, 6.1, 7.2], "optB88-vdW": [0.38, 0.91, 4.4, 6.0, 7.1], "RPBE": [0.53, 0.84, 5.2, 6.6, 7.6], "bonds_at_the_saddle": "C–H 1.57 Å", "log10_prefactor": 14.0}, {"step": "C2H4* → C2H4(g)", "times": "4", "rev-vdW-DF2": [0.48, 0.48, 12.0, 12.8, 13.1], "r²SCAN+rVV10": [0.52, 0.52, 11.6, 12.5, 13.1], "optB88-vdW": [0.5, 0.5, 11.8, 12.6, 13.1], "RPBE": [-0.17, 0.0, 13.0, 13.1, 13.1], "log10_prefactor": 17.0}, {"step": "2 H* → H2*", "times": "2", "note": "Its top is the highest of several saddles.", "rev-vdW-DF2": [0.25, 0.7, 6.2, 7.6, 8.6], "r²SCAN+rVV10": [0.32, 0.78, 5.4, 7.0, 8.1], "optB88-vdW": [0.21, 0.68, 6.4, 7.8, 8.8], "RPBE": [-0.02, 0.54, 7.9, 9.1, 9.9], "bonds_at_the_saddle": "H–H 0.78 Å", "log10_prefactor": 13.8}, {"step": "H2* → H2(g)", "times": "2", "rev-vdW-DF2": [0.05, 0.05, 11.3, 11.2, 11.1], "r²SCAN+rVV10": [0.05, 0.05, 11.3, 11.2, 11.2], "optB88-vdW": [0.06, 0.06, 11.1, 11.1, 11.0], "RPBE": [-0.01, 0.0, 11.9, 11.8, 11.6], "log10_prefactor": 11.7}]}]}, "competing_reactions": {"fastest_steps_of_each_reactant_and_ligand": {"TiCl4*": [{"step": "TiCl4* → TiCl3* + Cl*", "rev-vdW-DF2": [0.41, 0.56, 7.5, 8.5, 9.2], "r²SCAN+rVV10": [0.31, 0.51, 8.0, 9.0, 9.6], "optB88-vdW": [0.4, 0.54, 7.7, 8.7, 9.4], "RPBE": [0.24, 0.4, 9.2, 9.9, 10.4], "bonds_at_the_saddle": "Ti–Cl 4.12 Å", "log10_prefactor": 13.5}, {"step": "Al(C2H5)2* + TiCl4* → Al(C2H5)2Cl* + TiCl3*", "values": "as above"}, {"step": "TiCl4* + Al* → TiCl3* + AlCl*", "rev-vdW-DF2": [0.13, 0.75, 5.3, 6.7, 7.7], "r²SCAN+rVV10": [-0.03, 0.77, 5.1, 6.5, 7.5], "optB88-vdW": [0.12, 0.76, 5.2, 6.6, 7.6], "RPBE": [-0.1, 0.82, 4.6, 6.1, 7.2], "bonds_at_the_saddle": "Ti–Cl 2.98 Å, Cl–Al 2.45 Å", "log10_prefactor": 13.3}, {"step": "TiCl4* → TiCl4(g)", "rev-vdW-DF2": [2.34, 2.34, -6.8, -2.7, 0.2], "r²SCAN+rVV10": [2.47, 2.47, -8.2, -3.8, -0.7], "optB88-vdW": [2.37, 2.37, -7.2, -3.0, 0.0], "RPBE": [1.07, 1.07, 6.7, 8.5, 9.7], "log10_prefactor": 17.9}], "C2H5*": [{"step": "C2H5* → CH3CH* + H*", "rev-vdW-DF2": [0.23, 1.03, 3.0, 4.6, 5.7], "r²SCAN+rVV10": [0.23, 1.01, 3.2, 4.7, 5.9], "optB88-vdW": [0.26, 1.13, 1.9, 3.7, 5.0], "RPBE": [0.58, 1.39, -0.8, 1.5, 3.1], "bonds_at_the_saddle": "C–H 1.70 Å", "log10_prefactor": 13.6}, {"step": "C2H5* → C2H4* + H*", "rev-vdW-DF2": [0.53, 1.28, 0.5, 2.6, 4.1], "r²SCAN+rVV10": [0.55, 1.33, -0.1, 2.1, 3.7], "optB88-vdW": [0.56, 1.34, -0.2, 2.0, 3.6], "RPBE": [0.93, 1.48, -1.6, 0.9, 2.7], "bonds_at_the_saddle": "C–H 1.63 Å", "log10_prefactor": 13.9}, {"step": "C2H5* → CH2* + CH3*", "rev-vdW-DF2": [0.15, 1.63, -3.5, -0.7, 1.4], "r²SCAN+rVV10": [0.12, 1.63, -3.5, -0.6, 1.4], "optB88-vdW": [0.11, 1.68, -4.1, -1.1, 1.0], "RPBE": [0.33, 1.9, -6.3, -3.0, -0.6], "bonds_at_the_saddle": "C–C 2.20 Å", "log10_prefactor": 13.7}]}, "the_precursor_alone": {"about": "One dose and purge of the precursor on the clean face at 400 °C, in rev-vdW-DF2's simulation.", "gases_given_off_less_taken_up_per_nm2": {"TiCl3(g)": 53, "TiCl4(g)": -49, "AlCl3(g)": 11, "AlCl(g)": 0.088}, "left_on_each_nm2": {"Cl*": 4.6}, "one_of_its_routes": "1/12 Al3Ti(s) + TiCl4(g) → 1/4 AlCl3(g) + 13/12 TiCl3(g)", "steps": [{"step": "TiCl4(g) → TiCl4*", "values": "as above"}, {"step": "TiCl4* → TiCl3* + Cl*", "values": "as above"}, {"step": "TiCl3* → TiCl3(g)", "times": "13/12", "rev-vdW-DF2": [2.64, 2.64, -9.6, -4.9, -1.6], "r²SCAN+rVV10": [2.69, 2.69, -10.2, -5.4, -2.0], "optB88-vdW": [2.62, 2.62, -9.4, -4.7, -1.5], "RPBE": [1.54, 1.54, 2.1, 4.7, 6.6], "log10_prefactor": 18.3}, {"step": "1/3 Al3Ti(s) → 1/3 Ti(s) + Al*", "times": "1/4", "reaction_energy_eV": {"rev-vdW-DF2": 0.56, "r²SCAN+rVV10": 0.66, "optB88-vdW": 0.54, "RPBE": 0.55}}, {"step": "Ti(s) → Ti*", "times": "1/12", "reaction_energy_eV": {"rev-vdW-DF2": 0.8, "r²SCAN+rVV10": 0.58, "optB88-vdW": 0.79, "RPBE": 0.67}}, {"step": "Al* + Cl* → AlCl*", "times": "1/4", "rev-vdW-DF2": [-0.28, 0.4, 8.4, 9.2, 9.7], "r²SCAN+rVV10": [-0.35, 0.49, 7.5, 8.4, 9.0], "optB88-vdW": [-0.28, 0.39, 8.5, 9.2, 9.7], "RPBE": [-0.33, 0.39, 8.5, 9.2, 9.7], "bonds_at_the_saddle": "Al–Cl 2.77 Å", "log10_prefactor": 12.7}, {"step": "AlCl* + Cl* → AlCl2*", "times": "1/4", "rev-vdW-DF2": [-0.34, 0.02, 12.2, 12.2, 12.2], "r²SCAN+rVV10": [-0.35, 0.05, 11.9, 12.0, 12.0], "optB88-vdW": [-0.34, 0.02, 12.2, 12.2, 12.3], "RPBE": [-0.27, 0.07, 11.7, 11.8, 11.9], "bonds_at_the_saddle": "Al–Cl 3.19 Å", "log10_prefactor": 12.4}, {"step": "AlCl2* + Cl* → AlCl3*", "times": "1/4", "rev-vdW-DF2": [-0.2, 0.04, 11.8, 11.9, 11.9], "r²SCAN+rVV10": [-0.23, 0.05, 11.6, 11.7, 11.8], "optB88-vdW": [-0.22, 0.03, 11.8, 11.9, 11.9], "RPBE": [-0.14, 0.11, 11.0, 11.2, 11.4], "bonds_at_the_saddle": "Al–Cl 3.10 Å", "log10_prefactor": 12.2}, {"step": "AlCl3* → AlCl3(g)", "times": "1/4", "rev-vdW-DF2": [2.06, 2.06, -4.8, -1.2, 1.4], "r²SCAN+rVV10": [2.14, 2.14, -5.7, -1.9, 0.8], "optB88-vdW": [2.05, 2.05, -4.6, -1.0, 1.5], "RPBE": [1.22, 1.22, 4.2, 6.3, 7.7], "log10_prefactor": 17.0}, {"step": "Ti* + Cl* → TiCl*", "times": "1/12", "rev-vdW-DF2": [-0.92, 0.07, 11.9, 12.0, 12.1], "r²SCAN+rVV10": [-1.03, 0.1, 11.6, 11.7, 11.9], "optB88-vdW": [-0.92, 0.05, 12.1, 12.1, 12.2], "RPBE": [-1.07, 0.04, 12.2, 12.2, 12.3], "bonds_at_the_saddle": "Ti–Cl 3.93 Å", "log10_prefactor": 12.6}, {"step": "TiCl* + Cl* → TiCl2*", "times": "1/12", "values": "as above"}, {"step": "TiCl2* + Cl* → TiCl3*", "times": "1/12", "rev-vdW-DF2": [-0.28, 0.08, 11.4, 11.6, 11.7], "r²SCAN+rVV10": [-0.3, 0.08, 11.5, 11.6, 11.7], "optB88-vdW": [-0.28, 0.07, 11.5, 11.7, 11.8], "RPBE": [-0.18, 0.13, 11.0, 11.2, 11.4], "bonds_at_the_saddle": "Ti–Cl 3.31 Å", "log10_prefactor": 12.3}]}, "by_thermodynamics": {"about": "Each reactant's most favourable overall reaction by itself or with the film, whatever its rate, among the calculated solids and this network's gases, by rev-vdW-DF2's free energy at 300 °C.", "TiCl4": "none", "Al(C2H5)3": {"reaction": "6 Al3Ti(s) + Al(C2H5)3(g) → 6 TiC(s) + 19 Al(s) + 15/2 H2(g)", "electronic energy, and free energy at 200, 300 and 400 °C with each gas at 1 bar, in eV": {"rev-vdW-DF2": [-0.01, -5.24, -5.99, -6.75], "r²SCAN+rVV10": [0.39, -4.83, -5.59, -6.35], "optB88-vdW": [0.03, -5.2, -5.95, -6.71], "RPBE": [2.51, -2.72, -3.47, -4.23]}, "agreement": "The functionals agree on the sign at 300 °C, where they differ by up to 2.52 eV, or 48% of its mean size."}}, "decomposition_in_the_gas": {"method": "Single points in Gaussian bases in our DFT code, on PBE0-D3(BJ) structures, for the single steps that a search with the learned potential OrbMol-v2 found likeliest. Saddles have transition-state theory's rates, and bonds that break without one a ceiling, from rejoining at every collision. The rates are for 10 Pa of the vapour in 100 Pa of N2, and are forward ones alone, so less is lost where the products rejoin. Surfaces, chains and routes of several steps aren't counted, and can be far faster. Against 5 measured rates of silanes' and aluminium alkyls' eliminations at high pressure, the rates were off by a mean factor of 18.1 in ωB97M-V, 19.8 in PBE0-D3(BJ) and 86.0 in r²SCAN-D4. As free-energy barriers, in ωB97M-V, 8 differences between them of over 0.2 eV (0.68 on average) were 29% off, and 100% had the right sign. So ωB97M-V missed our pass mark (tenfold, with differences under 50% off and 85% right in sign). No transition metal's rate was checked, nor the slowing at low pressure. These rates aren't in the simulation.", "TiCl4": {"fastest_at_400_°C": "TiCl4 → TiCl3 + Cl", "log10 of a ceiling on the calculated channels' forward rate per second at 200, 300 and 400 °C": {"ωB97M-V": [-22.1, -15.8, -11.4], "PBE0-D3(BJ)": [-23.9, -17.2, -12.6], "r²SCAN-D4": [-27.6, -20.2, -15.1], "ωB97M(2)": [-24.8, -17.9, -13.2], "CCSD(T)": [-24.4, -17.6, -13.0]}}, "Al(C2H5)3": {"fastest_at_400_°C": "Al(C2H5)3 → AlH(C2H5)2 + C2H4", "log10 of the calculated channels' forward rate per second at 200, 300 and 400 °C": {"ωB97M-V": [-1.5, 1.0, 2.8], "PBE0-D3(BJ)": [-0.8, 1.6, 3.3], "r²SCAN-D4": [0.5, 2.6, 4.2], "ωB97M(2)": [-2.0, 0.6, 2.4], "CCSD(T)": [-1.8, 0.8, 2.6]}}}}, "simulated_growth": {"about": "Simulated every 25 °C. Growth is the metal's atoms a nm² in the last cycle, and counts from 0.15. It's unlimited, as in chemical vapour deposition, if it's over 30 or if a dose of the precursor by itself still deposits over a quarter as much after 200 to 1,900 s of it, on the shared steps, which lack any traps or routes that this cycle's add. That deposit may then still be changing, by tenfold or more. What one reactant deposits otherwise is named at about that share, and etching is a net loss of the metal. Such rates assume an endless supply of gas. Self-limited growth needn't be saturated, since the cycle may clear the residues that stop a reactant by itself. A window is where growth is self-limited, the metal's share of the deposit is within 9 at.% of the film's, the precursor doesn't go on depositing with its residues, and no foreign solid is named. One is named only if it's favoured at the end of every dose (in unlimited growth, of the precursor's), among the elements and the incomplete set of compounds, nearly all binary, that were calculated. The face also has to hold over one atom a nm² of each of its foreign elements, even if only in whole ligands, so a solid may be favoured within a window too. Of several, the one that gains most for each of its atoms is named, though another may be more stable. Where the cycles swing, and no solid passes that test in all of them, one that passes it in over half of them is named. All four functionals put every checked deposition from a halide, a carbonyl or RuO4 too far uphill, by about half of its enthalpy's mean size, so a lack of growth, or etching, may be false even where they agree.", "doubt": "TiCl3 leaves as fast as its vapour pressure in the model allows at 175 to 200 °C in rev-vdW-DF2; 200 to 275 °C in r²SCAN+rVV10; 225 to 250 °C in optB88-vdW. That rate is an upper bound, and the pressure can be several powers of ten off, so any etching, onset or end of growth there is unsure. At 150 °C in r²SCAN+rVV10 the cycles don't settle, but swing, and their mean is given. Such swings need the model's uniform layer, and may not be real. In rev-vdW-DF2 at 325 to 400 °C a dose converts or removes nearly all of the main solid in the one layer within reach, so with a deeper reach it might go on. Near or below the simulated amounts of C*, DFT's layers rebuild the face or react, so their saturation is unsure, and a real face may go on reacting.", "rev-vdW-DF2": {"outcomes": {"50 °C": "no growth of Al3Ti, with solid TiC favoured", "75 °C": "self-limited growth, off the film's composition, with solid TiC favoured", "100 to 275 °C": "no growth of Al3Ti, with solid TiC favoured", "300 °C": "etching, with solid TiC favoured", "325 to 350 °C": "etching, with solid TiC favoured; a dose converts or removes nearly all of the main solid within reach, so the amounts may depend on that assumed depth; the co-reactant by itself, from the clean face, goes on depositing its own metal", "375 to 425 °C": "etching, with solid C favoured; a dose converts or removes nearly all of the main solid within reach, so the amounts may depend on that assumed depth; the co-reactant by itself, from the clean face, goes on depositing its own metal", "450 to 650 °C": "the cycles deposit an excess of the co-reactant's metal, with solid C favoured; a dose converts or removes nearly all of the main solid within reach, so the amounts may depend on that assumed depth; the co-reactant by itself, from the clean face, goes on depositing its own metal"}, "°C": [100, 150, 200, 250, 300, 350, 400], "Ti in a cycle": [0.097, 0.082, 0.038, -0.059, -0.32, -1.8, -3.4], "Al in a cycle": [0.029, 0.0085, 0.013, -0.18, -0.96, -5.3, -10], "Ti from the precursor alone": [0, 0, -0.073, "etches all within reach", "etches all within reach", "etches all within reach", "etches all within reach"], "atoms from Al(C2H5)3 alone, in one dose after a long exposure of the clean face": [0, 0, 0, 0, 0.075, 0.87, 6.9], "still_changing_in_the_last_cycle": "125 °C", "earlier_cycles_that_did_grow_where_the_last_doesn't,_if_ten_or_more": {"100 °C": 15, "150 °C": 27, "175 °C": 24}, "at_50_°C_where_the_cycles_give_no_growth": {"left_on_each_nm2": {"TiCl2*": 2.3, "Al(C2H5)*": 2.1, "TiCl*": 1.7, "Al(C2H5)2*": 0.43}, "most_limiting_step": "TiCl* → Ti* + Cl*, in the dose and purge of Al(C2H5)3. Its barrier on the bare face is 0.99 eV. Made ten times faster both ways, it raises the growth a few cycles later from 0.041 to 0.12, the most of 13 tried that pile up no residue. Over the last 20 of 200 more cycles the mean growth is 0.13 with that haste, and 0.03 without. It makes a bare adatom, which real growth may not need."}}, "r²SCAN+rVV10": {"outcomes": {"50 to 225 °C": "no growth of Al3Ti, with solid TiC favoured", "250 °C": "etching, with solid TiC favoured", "275 °C": "etching, with solid TiC favoured; a dose converts or removes nearly all of the main solid within reach, so the amounts may depend on that assumed depth", "300 °C": "etching, with solid C favoured; a dose converts or removes nearly all of the main solid within reach, so the amounts may depend on that assumed depth", "325 to 425 °C": "etching, with solid C favoured; a dose converts or removes nearly all of the main solid within reach, so the amounts may depend on that assumed depth; the co-reactant by itself, from the clean face, goes on depositing its own metal", "450 to 650 °C": "the cycles deposit an excess of the co-reactant's metal, with solid C favoured; a dose converts or removes nearly all of the main solid within reach, so the amounts may depend on that assumed depth; the co-reactant by itself, from the clean face, goes on depositing its own metal"}, "°C": [100, 150, 200, 250, 300, 350, 400], "Ti in a cycle": [0.11, 0.076, 0.043, -0.35, -3.8, -3.7, -2.8], "Al in a cycle": [0.018, 0, -0.0077, -1.0, -11, -11, -8.4], "Ti from the precursor alone": [0, 0, -0.12, "etches all within reach", "etches all within reach", "etches all within reach", "etches all within reach"], "atoms from Al(C2H5)3 alone, in one dose after a long exposure of the clean face": [0, 0, 0, 0, 0.09, 1.1, 7.6], "still_changing_in_the_last_cycle": "100 to 125 and 425 °C", "earlier_cycles_that_did_grow_where_the_last_doesn't,_if_ten_or_more": {"100 °C": 19, "125 °C": 53, "175 °C": 37}, "where_the_layer_swings_from_cycle_to_cycle_so_that_the_last_ones'_mean_is_given": "150 and 300 °C", "at_225_°C_where_the_cycles_give_no_growth": {"left_on_each_nm2": {"C*": 13, "Al(C2H5)*": 0.14}, "most_limiting_step": "C2H5* → CH3CH* + H*, in the dose and purge of Al(C2H5)3. Its barrier on the bare face is 1.01 eV. Made ten times faster both ways, it raises the growth a few cycles later from -0.022 to 0.34, the most of 15 tried that pile up no residue. Over the last 20 of 200 more cycles the mean growth is 0.34 with that haste, and -0.022 without."}}, "optB88-vdW": {"outcomes": {"50 °C": "no growth of Al3Ti, with solid TiC favoured", "75 °C": "self-limited growth, off the film's composition, with solid TiC favoured", "100 to 250 °C": "no growth of Al3Ti, with solid TiC favoured", "275 to 325 °C": "etching, with solid TiC favoured", "350 °C": "etching, with solid TiC favoured; a dose converts or removes nearly all of the main solid within reach, so the amounts may depend on that assumed depth", "375 °C": "etching, with solid C favoured; a dose converts or removes nearly all of the main solid within reach, so the amounts may depend on that assumed depth", "400 to 500 °C": "etching, with solid C favoured; a dose converts or removes nearly all of the main solid within reach, so the amounts may depend on that assumed depth; the co-reactant by itself, from the clean face, goes on depositing its own metal", "525 to 650 °C": "the cycles deposit an excess of the co-reactant's metal, with solid C favoured; a dose converts or removes nearly all of the main solid within reach, so the amounts may depend on that assumed depth; the co-reactant by itself, from the clean face, goes on depositing its own metal"}, "°C": [100, 150, 200, 250, 300, 350, 400], "Ti in a cycle": [0.017, 0.052, 0.024, -0.072, -0.61, -3.6, -3.8], "Al in a cycle": [-0.021, -0.045, 0, -0.21, -1.8, -11, -11], "Ti from the precursor alone": [0, 0, -0.0094, "etches all within reach", "etches all within reach", "etches all within reach", "etches all within reach"], "atoms from Al(C2H5)3 alone, in one dose after a long exposure of the clean face": [0, 0, 0, 0, 0, 0, 0.24], "still_changing_in_the_last_cycle": "75 to 100, 150 and 200 °C", "earlier_cycles_that_did_grow_where_the_last_doesn't,_if_ten_or_more": {"100 °C": 54, "175 °C": 26, "200 °C": 20, "225 °C": 18}, "at_50_°C_where_the_cycles_give_no_growth": {"left_on_each_nm2": {"TiCl2*": 2.9, "Al(C2H5)*": 2.7, "TiCl*": 0.88, "Al(C2H5)2*": 0.54}, "most_limiting_step": "TiCl* → Ti* + Cl*, in the dose and purge of Al(C2H5)3. Its barrier on the bare face is 0.97 eV. Made ten times faster both ways, it raises the growth a few cycles later from 0.055 to 0.24, the most of 11 tried that pile up no residue. Over the last 20 of 200 more cycles the mean growth is 0.24 with that haste, and 0.055 without. It makes a bare adatom, which real growth may not need."}}, "RPBE": {"outcomes": {"50 to 75 °C": "no growth of Al3Ti, with solid TiC favoured", "100 to 125 °C": "no growth of Al3Ti", "150 to 175 °C": "etching", "200 to 300 °C": "etching; a dose converts or removes nearly all of the main solid within reach, so the amounts may depend on that assumed depth", "325 to 450 °C": "etching; a dose converts or removes nearly all of the main solid within reach, so the amounts may depend on that assumed depth; the co-reactant by itself, from the clean face, goes on depositing its own metal", "475 to 650 °C": "the cycles deposit an excess of the co-reactant's metal; a dose converts or removes nearly all of the main solid within reach, so the amounts may depend on that assumed depth; the co-reactant by itself, from the clean face, goes on depositing its own metal"}, "°C": [100, 150, 200, 250, 300, 350, 400], "Ti in a cycle": [0, -0.27, -3.0, -3.8, -3.8, -3.8, -3.7], "Al in a cycle": [-0.0071, -0.8, -9.1, -11, -11, -11, -11], "Ti from the precursor alone": [-0.025, "etches all within reach", "etches all within reach", "etches all within reach", "etches all within reach", "etches all within reach", "etches all within reach"], "atoms from Al(C2H5)3 alone, in one dose after a long exposure of the clean face": [0, 0.0095, 0, 0, 0.055, 0.46, 2.9], "still_changing_in_the_last_cycle": "50 °C", "where_the_film_loses_almost_only_Al,_which_can't_last": "100 °C", "at_125_°C_where_the_cycles_give_no_growth": {"left_on_each_nm2": {"TiCl*": 0.52, "C2H5*": 0.43, "TiCl2*": 0.088}}}, "rev-vdW-DF2, if every adsorbate crowds every other": {"50 °C": "no growth of Al3Ti, with solid TiC favoured", "75 °C": "self-limited growth, off the film's composition, with solid TiC favoured", "100 to 275 °C": "no growth of Al3Ti, with solid TiC favoured", "300 °C": "growth, with solid TiC favoured; a dose converts or removes nearly all of the main solid within reach, so the amounts may depend on that assumed depth; the co-reactant by itself, from the clean face, goes on depositing its own metal", "325 to 375 °C": "etching, with solid C favoured; a dose converts or removes nearly all of the main solid within reach, so the amounts may depend on that assumed depth; the co-reactant by itself, from the clean face, goes on depositing its own metal", "400 °C": "the cycles deposit an excess of the co-reactant's metal, with solid C favoured; the co-reactant by itself, from the clean face, goes on depositing its own metal", "425 to 475 °C": "etching, with solid C favoured; a dose converts or removes nearly all of the main solid within reach, so the amounts may depend on that assumed depth; the co-reactant by itself, from the clean face, goes on depositing its own metal", "500 to 650 °C": "etching; a dose converts or removes nearly all of the main solid within reach, so the amounts may depend on that assumed depth; the co-reactant by itself, from the clean face, goes on depositing its own metal"}, "rev-vdW-DF2, if a metal atom can join or leave the film with one halogen, as at a kink": {"50 to 75 °C": "self-limited growth, off the film's composition, with solid TiC favoured", "100 to 225 °C": "no growth of Al3Ti, with solid TiC favoured", "250 °C": "etching, with solid TiC favoured", "275 to 300 °C": "etching, with solid TiC favoured; a dose converts or removes nearly all of the main solid within reach, so the amounts may depend on that assumed depth", "325 °C": "etching, with solid TiC favoured; a dose converts or removes nearly all of the main solid within reach, so the amounts may depend on that assumed depth; the co-reactant by itself, from the clean face, goes on depositing its own metal", "350 to 425 °C": "etching, with solid C favoured; a dose converts or removes nearly all of the main solid within reach, so the amounts may depend on that assumed depth; the co-reactant by itself, from the clean face, goes on depositing its own metal", "450 to 650 °C": "the cycles deposit an excess of the co-reactant's metal, with solid C favoured; a dose converts or removes nearly all of the main solid within reach, so the amounts may depend on that assumed depth; the co-reactant by itself, from the clean face, goes on depositing its own metal"}}, "one_simulated_cycle": {"about": "Cycle 100 of rev-vdW-DF2's simulation at 75 °C, on each nm². Only the largest amounts are given.", "doses": [{"dose": "TiCl4", "gases_given_off_less_taken_up": {"TiCl4(g)": -0.22, "Al(C2H5)2Cl(g)": 0.083, "Al(C2H5)3(g)": 0.017, "H2(g)": 0.0083}, "left_after_its_purge": {"TiCl2*": 2.2, "C2H2*": 1.6, "Al(C2H5)2*": 1.5, "Al(C2H5)*": 0.65, "TiCl*": 0.45, "C*": 0.3}, "change_in_solids": {}}, {"dose": "Al(C2H5)3", "gases_given_off_less_taken_up": {"C2H4(g)": 0.92, "Al(C2H5)3(g)": -0.9, "Al(C2H5)2Cl(g)": 0.78, "H2(g)": 0.45}, "left_after_its_purge": {"Al(C2H5)2*": 1.6, "TiCl2*": 1.6, "C2H2*": 1.6, "TiCl*": 0.87, "Al(C2H5)*": 0.69, "C*": 0.3}, "change_in_solids": {"Ti(s)": 0.14}}]}, "simulated_window_up_to_400_°C": {"rev-vdW-DF2": "none", "r²SCAN+rVV10": "none", "optB88-vdW": "none", "RPBE": "none", "agreement": "No functional has one.", "rev-vdW-DF2, if every adsorbate crowds every other": "none", "rev-vdW-DF2, if a metal atom can join or leave the film with one halogen, as at a kink": "none", "self-limited growth, without the window's other conditions": {"rev-vdW-DF2": "75 °C", "r²SCAN+rVV10": "none", "optB88-vdW": "75 °C", "RPBE": "none"}}}